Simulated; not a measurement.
{"formula": "La2Ag2In3", "space_group": "C2/m", "property": "optical response and colour of a metal", "method": {"name": "r²SCAN", "program": "dft", "known_error": "In our tests on 21 metals, its reflectance near 633 nm missed the measured one by 4 percentage points in the median, but by 19 to 28 in copper, TiN and AuAl₂, and in an earlier test by 38 in VN."}, "notes": ["The spectrum is that of independent particles, without local fields or spin–orbit coupling. The free electrons' damping isn't calculated, but taken as 0.1 eV. The transitions between bands are smeared by 0.1 eV, and their lifetimes, which would smooth peaks and dips, are left out.", "A reflectance is a flat surface's at normal incidence, and the colour is that of its mirror reflection in daylight. They and ε are means over polarisations. The film is free-standing and has that mean ε, and the sunlight is AM1.5G. The sphere is far smaller than the wavelength, and a value for a range is a mean over photon energy.", "r²SCAN puts the filled d bands of Ag too high, so any transitions from them begin too low, in a true metal by some tenths of an eV. r²SCAN misplaces the f levels of La, so the transitions from or to them are unreliable.", "The lowest plasmon is taken as the first energy at which ε₁ rises through zero with an ε₂ under 2, or under 5 if that zero is sharp. The strongest peak of energy loss can lie far higher. Over 8 eV ε₁ often grazes zero, so the plasmon can be many eV wide, and another zero could have counted. Its energy hasn't been tested against measurement."], "values": {"unscreened_plasma_energy_of_free_electrons_eV": 3.43, "least_unscreened_plasma_energy_over_polarisations_eV": 3.1, "polarisation_of_plasmon_and_onset": "in the direction in which the crystal conducts best", "lowest_plasmon_eV": 11.46, "interband_onset_eV": null, "reflectance_percent": {"450 nm": 51, "550 nm": 58, "633 nm": 59, "650 nm": 59}, "permittivity_at_633_nm": {"ε1": -5.2, "ε2": 21}, "interband_ε2": {"0.5 eV": 66, "0.75 eV": 49, "1 eV": 37, "1.25 eV": 31, "1.5 eV": 24, "2 eV": 20, "3 eV": 10, "5 eV": 5.9}, "plasmonic_quality_−ε1/ε2_at_633_nm": 0.25, "colour_CIELAB": {"L*": 80, "a*": -1, "b*": 6, "C*": 6}, "sunlight_absorbed_by_an_opaque_piece_percent": 40, "daylight_through_a_10_nm_film_percent": 26, "width_of_hyperbolic_range_eV": 0.0, "absorption_of_a_small_sphere_in_water_um2_per_um3": {"400 to 700 nm": 19, "700 to 1350 nm": 5.3}, "mean_interband_ε2_from_800_to_2500_nm": 39}, "structure": {"cell": {"a": 11.242, "b": 4.755, "c": 7.305, "beta": 112.85}, "sites": [["La", "4i", 0.3469, 0, 0.2185], ["Ag", "4i", 0.3547, 0, 0.761], ["In", "2a", 0, 0, 0], ["In", "4i", 0.1066, 0, 0.4364]], "relaxed_in": "r²SCAN", "starting_structure": "a calculated one from the Alexandria database"}, "ground_state": {"method": "r²SCAN", "program": "dft", "energy_above_hull_meV_per_atom": 75, "magnetic_order": "none"}, "notes_on_the_results": {"notes": ["The free electrons' plasma energy is 3.43 eV (3.8 at 8° from a, 3.3 nearly perpendicular to the ab plane and 3.1 along b). The plasmon is given for light polarised in the direction in which the crystal conducts best. With the transitions between bands, the lowest plasmon lies at 11.46 eV, where that polarisation's ε₁ rises through zero and ε₂, with the free electrons' part, is 0.58.", "For light polarised in the direction in which the crystal conducts best, the ε₂ of the transitions between bands is already over 1 at 0.3 eV, the lowest energy that is looked at, so no onset is given. A clear window, in which it stays under 1 just above the plasmon, is looked for only where the plasmon lies under 5 eV.", "At 633 nm, by axis, ε is −11 + 25i at 55° from c, −3.9 + 20i along b and −1.2 + 18i at 32° from a. Depending on the polarisation, the reflectance runs from 54 to 66%, a contrast of 12 points.", "The absorption of a small sphere of it in water has no strong, clear peak between 0.5 and 5 eV, but rises to 94 μm² per μm³ by 5 eV. The sphere's plasmon needs ε₁ near −3.5 and a small ε₂.", "From 2.93 eV to 3.75 eV, ε₁ is negative for one polarisation and positive for another, and that is the widest of several such stretches. But to count as hyperbolic it has to be larger in size than ε₂ in both, and no such range is 0.05 eV wide. Within that stretch it comes nearest at 3.12 eV, where ε is −3.7 + 8.5i at 50° from c and 1.2 + 10i along b."]}, "run_times": {"this_property": ["r²SCAN single point with independent-particle optics (7 atoms, 384 k-points, 125 bands, k·p interpolation between the k-points): 2.1 min on 4 vCPUs (AMD EPYC)."]}}